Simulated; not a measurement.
{"formula": "Y2NS", "space_group": "R3m", "property": "plasma frequency and Fermi velocity", "method": {"name": "r²SCAN", "program": "The DFT code and BoltzTraP2 26.3.1", "known_error": "In our tests on 28 metals, its plasma frequencies missed the measured ones by 13% in the median and were mostly too high, most of all in the magnets Fe and FeSn, at 1.7 and 2.6 times the measured."}, "notes": ["BoltzTraP2 interpolated the bands from 290 irreducible k-points. The sums over the Fermi surface are at 300 K, without spin–orbit coupling. The plasma frequency is Drude's, unscreened. All electrons are taken to have one mean free path λ, which isn't calculated. Correlations that make electrons heavier are left out.", "These are the figures of the magnetic order that is given, and can change much with that order.", "The remaining notes are on the crystal's structure and ground state.", "r²SCAN can give a metal moments that are too large, or that the real one lacks, and can choose the wrong order."], "caution": "The crystal's structure or ground state is in some doubt; see the notes after the results.", "values": {"plasma_frequency_eV": 2.61, "rms_fermi_velocity_1e5_m_per_s": 4.29, "resistivity_times_mean_free_path_1e-16_ohm_m2": 31.6, "lowest_plasma_frequency_eV": 1.83, "highest_plasma_frequency_eV": 2.92, "resistivity_times_mean_free_path_along_best_axis_1e-16_ohm_m2": 25.7, "resistivity_times_mean_free_path_along_worst_axis_1e-16_ohm_m2": 59.2, "spin_polarisation_of_current_percent": -10}, "structure": {"cell": {"a": 3.601, "c": 19.24}, "sites": [["Y", "3a", 0, 0, 0], ["Y", "3a", 0, 0, 0.1965], ["N", "3a", 0, 0, 0.5917], ["S", "3a", 0, 0, 0.765]], "relaxed_in": "r²SCAN", "starting_structure": "a calculated one from the Alexandria database"}, "ground_state": {"method": "r²SCAN", "program": "dft", "energy_above_hull_meV_per_atom": 67, "magnetic_order": "ferromagnetic", "kind_of_order_is_decided_in_this_method": false}, "notes_on_the_results": {"notes": ["The plasma frequency is 2.92 eV in the ab plane and 1.83 along c, with a root mean square of 2.61.", "The resistivity times λ is 25.7 × 10⁻¹⁶ Ω m² in the ab plane and 59.2 along c, with a harmonic mean of 31.6.", "The mean plasma frequency is 1.75 eV for the majority spin and 1.94 eV for the minority spin, which add in squares. In these sums the two spins have 0.13 and 0.13 states per eV and atom, with root-mean-square velocities of 4.11 and 4.46 × 10⁵ m/s. With one relaxation time, the current's spin polarisation is 10%, in favour of the minority spin.", "The remaining notes are on the crystal's structure and ground state.", "Another structure of this formula, one from Alexandria in space group R-3m, lies 58 meV per atom below the crystal.", "The magnetic order is undecided, since a rougher run with opposed spins, which are slight within the atomic spheres, ended near or below parallel spins and wasn't followed up."]}, "run_times": {"this_property": ["r²SCAN single point with band energies, 3 runs (4 atoms, 3,200 k-points, spin-polarised): from 17 s (bands at 132 k-points) to 27 s (bands at 290 k-points) on 16 vCPUs (Intel Xeon), summing to 64 s.", "BoltzTraP2, band interpolation and Boltzmann transport, 2 runs (4 atoms, 2 bands): 2 s (132 irreducible k-points) and 3 s (290 irreducible k-points) on 4 vCPUs (AMD EPYC).", "Together these used 17 vCPU-minutes."]}}